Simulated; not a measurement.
{"formula": "NiPt2Ge3", "space_group": "C2/m", "property": "orbital make-up of the electronic states", "method": {"name": "r²SCAN, with Löwdin's projections of the states", "program": "our DFT code", "known_error": "In our tests on 61 crystals, our DFT code and VASP agreed within 0.05 eV on a centre and 1 point on a share nine times in ten, but another choice of orbitals often changes a share by 10 to 60% of itself, and typically moves a centre by 0.1 eV, or by 0.3 for an early metal's d and 0.7 for a metal's p."}, "notes": ["Our DFT code projects the states on free atoms' orbitals, made orthogonal by Löwdin's method, and our own script averages over energy, so counts and shares are approximate.", "A shell's centre is the mean energy of the middle 80% of its filled states, over all its element's atoms, and its marks are the means around their 10% and 90% points. Its count includes its share of the bonds, so a formally empty shell has one too.", "Energies are from the Fermi level, and states are counted down to −12 eV, or −17 for Ge 4s and Ge 4p. A shell may have gaps between its marks, so its centre is a mean and needn't be a level. Weight in a distant band can pull a mark far out, and the centre too.", "Densities of states are of both spins, and are converged to about 5%, except beside narrow peaks and in dips. Those at the Fermi level are averaged over about 0.1 eV, so beside a steep edge they take in its tail.", "The rest of the states lies in shells that aren't named, such as most elements' outer s, or in no orbital, as between the atoms. Most metals' empty p shells aren't projected on, so their neighbours' counts and shares take in part of that weight.", "These states are calculated without spin–orbit coupling, which would split Pt 5d."], "structure": {"cell": {"a": 12.216, "b": 3.802, "c": 8.339, "beta": 96.92}, "sites": [["Ni", "2a", 0, 0, 0], ["Ni", "2d", 0, 0.5, 0.5], ["Pt", "4i", 0.1605, 0, 0.8341], ["Pt", "4i", 0.333, 0, 0.656], ["Ge", "4i", 0.1243, 0, 0.5296], ["Ge", "4i", 0.1913, 0, 0.1414], ["Ge", "4i", 0.4791, 0, 0.1823]], "relaxed_in": "r²SCAN", "starting_structure": "a calculated one from the Alexandria database"}, "values": {"filled_shells": {"Ni 3d": {"electrons_per_atom": 8.9, "centre_eV": -2.31, "lower_mark_eV": -4.2, "upper_mark_eV": -1.3}, "Pt 5d": {"electrons_per_atom": 8.9, "centre_eV": -4.29, "lower_mark_eV": -6.6, "upper_mark_eV": -2.1}, "Ge 4s": {"electrons_per_atom": 1.5, "centre_eV": -9.13, "lower_mark_eV": -11.4, "upper_mark_eV": -3.1}, "Ge 4p": {"electrons_per_atom": 2.7, "centre_eV": -4.15, "lower_mark_eV": -7.7, "upper_mark_eV": -0.8}}, "states_at_the_fermi_level_per_eV_per_atom": 0.38, "mean_states_per_eV_per_atom_in_ranges_from_the_fermi_level": {"−1.5 to 0 eV": 0.41, "−0.3 to 0 eV": 0.39, "0 to 0.3 eV": 0.42, "0 to 1.5 eV": 0.37}, "shares_at_the_fermi_level_percent": {"Ge 4p": 45, "Pt 5d": 23, "Ni 3d": 19, "Ge 4s": 8, "the rest": 6}, "states_at_the_fermi_level_per_eV_per_atom_of_its_element": {"Ni 3d": 0.44, "Pt 5d": 0.26, "Ge 4s": 0.061, "Ge 4p": 0.34}}, "ground_state": {"method": "r²SCAN", "program": "our DFT code", "energy_above_hull_meV_per_atom": 29, "magnetic_order": "none"}, "notes_on_the_results": {"notes": ["Within 1.5 eV of the Fermi level the density of states, per eV and atom and averaged over about 0.1 eV, is highest (0.54) at the lower end of that range. Within 1.5 eV of the Fermi level it is lowest (0.28) at +1.05 eV."]}, "run_times": {"this_property": ["Our DFT code, r²SCAN single point with density of states (12 atoms, 500 k-points, 2,592-point k-mesh for the density of states): 84 s on 16 vCPUs (AMD EPYC)."]}}